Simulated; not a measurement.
{"formula": "Mg2IrPt9", "space_group": "P4/mmm", "property": "plasma frequency and Fermi velocity", "method": {"name": "r²SCAN", "program": "The DFT code and BoltzTraP2 26.3.1", "known_error": "In our tests on 28 metals, its plasma frequencies missed the measured ones by 13% in the median and were mostly too high, most of all in the magnets Fe and FeSn, at 1.7 and 2.6 times the measured."}, "notes": ["BoltzTraP2 interpolated the bands from 1800 irreducible k-points. The sums over the Fermi surface are at 300 K, without spin–orbit coupling. The plasma frequency is Drude's, unscreened. All electrons are taken to have one mean free path λ, which isn't calculated. Correlations that make electrons heavier are left out.", "These are the figures of the magnetic order that is given, and can change much with that order.", "The remaining notes are on the crystal's structure and ground state.", "The magnetic orders were compared without spin–orbit coupling, which is strong on Ir, and can change which is lowest.", "r²SCAN can give a metal moments that are too large, or that the real one lacks, and can choose the wrong order."], "caution": "The crystal's structure or ground state is in some doubt; see the notes after the results.", "structure": {"cell": {"a": 3.916, "c": 11.835}, "sites": [["Mg", "2g", 0, 0, 0.3358], ["Ir", "1a", 0, 0, 0], ["Pt", "1c", 0.5, 0.5, 0], ["Pt", "2e", 0, 0.5, 0.5], ["Pt", "2h", 0.5, 0.5, 0.334], ["Pt", "4i", 0, 0.5, 0.166]], "relaxed_in": "r²SCAN", "starting_structure": "a calculated one from the Alexandria database"}, "values": {"plasma_frequency_eV": 4.19, "rms_fermi_velocity_1e5_m_per_s": 3.52, "resistivity_times_mean_free_path_1e-16_ohm_m2": 11.3, "lowest_plasma_frequency_eV": 2.74, "highest_plasma_frequency_eV": 4.76, "resistivity_times_mean_free_path_along_best_axis_1e-16_ohm_m2": 9.04, "resistivity_times_mean_free_path_along_worst_axis_1e-16_ohm_m2": 22.5, "spin_polarisation_of_current_percent": 0}, "ground_state": {"method": "r²SCAN", "program": "dft", "energy_above_hull_meV_per_atom": 46, "magnetic_order": "ferromagnetic", "kind_of_order_is_decided_in_this_method": false}, "notes_on_the_results": {"notes": ["The plasma frequency is 4.76 eV in the ab plane and 2.74 along c, with a root mean square of 4.19.", "The resistivity times λ is 9.04 × 10⁻¹⁶ Ω m² in the ab plane and 22.5 along c, with a harmonic mean of 11.3.", "The mean plasma frequency is 2.96 eV for the majority spin and 2.96 eV for the minority spin, which add in squares. In these sums the two spins have 0.40 and 0.42 states per eV and atom, with root-mean-square velocities of 3.57 and 3.47 × 10⁵ m/s. With one relaxation time, the current's spin polarisation is 0%.", "The remaining notes are on the crystal's structure and ground state.", "The magnetic order is undecided, since the lowest states are too close to rank with confidence."]}, "run_times": {"this_property": ["r²SCAN single point with band energies, 14 runs (12 atoms, 648 k-points, spin-polarised): from 15 s (bands at 126 k-points) to 61 s (bands at 360 k-points) on 16 vCPUs, summing to 7.6 min.", "BoltzTraP2, band interpolation and Boltzmann transport, 5 runs (12 atoms, 25 bands): from 6 s (56 irreducible k-points) to 47 s (1,800 irreducible k-points) on 4 vCPUs (AMD EPYC), summing to 87 s.", "Together these used 2.1 vCPU-hours."]}}